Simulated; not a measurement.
{"step": "Rh(PF3)* → Rh* + PF3*", "face": "Rh(100)", "about": "Part of a network of reactions for the thermal atomic layer deposition of Rh on itself. The slab was cut from the crystal at rev-vdW-DF2's lattice (a = 3.811 Å), and is 7.6 Å thick, with its lowest 60% of atoms held. In rev-vdW-DF2 its surface energy is 14% above that of the lowest face that was tried, (111). In rev-vdW-DF2's tests of this slab with Cl, CO and an adatom, a finer k-mesh than the energies' moved an energy of adsorption by up to 0.01 eV (0.6%), a wider cell (where the site was the same) by 0.007 eV (0.4%), and more held layers by 0.02 eV (1.1%), where the percentages are of those energies' mean size.", "method": "Plane-wave PAW DFT in our DFT code. rev-vdW-DF2 made the structures and vibrations, from starts that learned potentials proposed, and r²SCAN+rVV10, optB88-vdW and RPBE are single points on those structures. optB88-vdW is close kin to rev-vdW-DF2, so their agreement shows little, and RPBE has no dispersion, so it binds large fragments too weakly. A star marks what is adsorbed. Each fragment is alone in its cell on a clean face, where a film that grows is crowded and rough. Energies are electronic, with no zero-point energy unless they say so. The slab is Rh80, with its lowest 48 atoms held, in a cell of 1.16 nm² by 25 Å, with a dipole correction. Its k-mesh is 2×2 shifted for structures and 3×3 for energies, which are extrapolated from a Gaussian smearing of 0.2 eV. Each energy had a search for lower electronic states. rev-vdW-DF2's also tested for a magnet, and the other methods have spin only where it found one. Wavenumbers are with the slab held still, so by the reduced mass the stretch of a bond to one of its atoms is too low, by up to about half where that atom is much the lighter. Reactants and products are each at their lowest found, and apart, from runs that aren't among those timed here. Atoms count as bonded within 1.22 times the sum of their covalent radii plus 0.1 Å, and hollows of different stacking aren't told apart.", "search": "The learned potential PET-MAD began 18 scans and 40 guesses with the bonds half made, and refined the lowest, which it also tried at 24 other places. Another learned potential climbed from 32 copies of the lowest tops. DFT tried 2 of the lowest paths, and a lower one may exist. Moves between sites and conformers are taken to be faster than the step. One calculator jumped between all these structures, which is the likely cause of any warning on its trajectory's energy.", "known_errors": ["Against 15 barriers of small molecules on Ru, Rh, Ir and NiAl, derived from measurements (three are those of functionals that match molecular beams, one of them RPBE), the mean absolute error was 0.41 eV (46% of the mean size) in rev-vdW-DF2, 0.50 (55%) in r²SCAN+rVV10, 0.35 (39%) in optB88-vdW and 0.16 (18%) in RPBE. On average rev-vdW-DF2 put the 7 from the gas 0.56 eV (77%) too low, the 5 splittings on the surface 0.29 eV (31%) too low and the 3 recombinations 0.28 eV (22%) too high. In rev-vdW-DF2, 29 differences between them of over 0.2 eV (0.87 on average) were 58% off, and 86% had the right sign. So rev-vdW-DF2 missed our pass mark (0.2 eV and 25%, with differences under 50% off and 85% right in sign). RPBE met it. Trends between faces are barely tested. No measured case had a halogen, a precursor or a large ligand, or was on Mo or a silicide.", "In all 26 whole reactions that were checked against tabulated enthalpies (of metal halides, carbonyls and RuO₄), all four methods put the way from the gaseous precursor to the film too far uphill, by a mean 1.6 to 1.9 eV a molecule (47% to 57% of the mean size). Their spread doesn't show this error, and how it's shared among the steps is unknown.", "A random 162 steps were searched again on PET-MAD alone, about three times as hard and from another seed. In rev-vdW-DF2 its top was over 0.1 eV lower (about 14% of a typical barrier) in 24, and that much higher in 11. Only 10 of the lower ones were converged saddles that lead to the products, and those were at most 0.5 eV lower.", "As a test of the program alone, VASP made r²SCAN+rVV10 single points on the same structures for 1099 steps of smaller fragments without spin. Its barriers differed from our DFT code's by a mean 0.004 eV (0.6% of their mean size), and by at most 0.03."], "outcome": "The top is a saddle that was converged on DFT's forces, with a negative curvature along its mode. DFT relaxations from its two sides gave the structures before and after it. Those could stop at 0.05 eV/Å, so either may be a shelf and no true minimum. The saddle's mode hardly changes the reacting Rh–F distance, so it's mainly another motion, such as a turn, a slide or an approach to the slab.", "top_above_the_reactants_eV": {"rev-vdW-DF2": 0.02, "r²SCAN+rVV10": 0.02, "optB88-vdW": 0.02, "RPBE": 0.02, "range": "0.00 eV, of values near zero (0.00 eV without RPBE)"}, "reaction_energy_eV": {"rev-vdW-DF2": -0.12, "r²SCAN+rVV10": -0.06, "optB88-vdW": -0.16, "RPBE": -0.32, "range": "0.26 eV, 158% of their mean size (0.10 eV without RPBE)", "signs": "agree"}, "rates": {"about": "By transition-state theory, at kT/h over the highest in free energy of the top and the two sides, with no tunnelling, diffusion or count of equivalent paths. Where two fragments meet, a constant is per site, and is to be multiplied by both coverages. The adsorbate's atoms vibrate harmonically on a rigid slab, with imaginary modes and those under 50 cm⁻¹ raised to that, which understates the entropy of what is loosely bound.", "°C": [200, 300, 400], "forward": {"rev-vdW-DF2_zero_point_change_to_the_top_eV": 0.0, "rev-vdW-DF2_prefactor_over_the_top_at_300_°C_per_s": "1.3e+12", "log10_rate_constant_per_s": {"rev-vdW-DF2": [12.0, 12.0, 12.0], "r²SCAN+rVV10": [11.9, 12.0, 12.0], "optB88-vdW": [12.0, 12.0, 12.0], "RPBE": [11.9, 12.0, 12.0], "range": [0.1, 0.0, 0.0], "range_without_RPBE": [0.1, 0.0, 0.0]}}, "backward": {"rev-vdW-DF2_zero_point_change_to_the_top_eV": -0.02, "rev-vdW-DF2_prefactor_over_the_top_at_300_°C_per_s": "8.4e+11", "log10_rate_constant_per_s": {"rev-vdW-DF2": [10.7, 10.9, 11.1], "r²SCAN+rVV10": [11.3, 11.4, 11.5], "optB88-vdW": [10.3, 10.6, 10.8], "RPBE": [8.5, 9.2, 9.6], "range": [2.8, 2.2, 1.9], "range_without_RPBE": [1.0, 0.8, 0.7]}}}, "in_rev-vdW-DF2": {"apart": {"Rh(PF3)*": "Rh to 4 Rh; P to 2 Rh", "Rh*": "Rh to 4 Rh", "PF3*": "P to 1 Rh"}, "along_the_path": {"before": {"eV_against_the_top_on_the_structures_mesh": -0.01, "parting_Rh1–F5_Å": 2.34, "bonded": "Rh to 4 Rh; P to 2 Rh"}, "top": {"eV_against_the_top_on_the_structures_mesh": 0.0, "parting_Rh1–F5_Å": 2.35, "bonded": "Rh to 4 Rh; P to 2 Rh"}, "after": {"eV_against_the_top_on_the_structures_mesh": -0.15, "parting_Rh1–F5_Å": 3.56, "bonded": "Rh to 4 Rh; P to 1 Rh"}}, "at_the_top": {"bonds_to_the_slab_Å": {"Rh1–Rh(s)": [2.5, 2.53, 2.54, 2.55], "P3–Rh(s)": [2.3, 2.36]}, "own_bonds_Å": {"F2–P3": 1.59, "P3–F4": 1.61, "Rh1–F5": 2.35, "P3–F5": 1.69}, "bader_charge_e": -0.03, "bader_charges_e": {"Rh1": 0.13, "F2": -0.8, "P3": 2.19, "F4": -0.79, "F5": -0.77}, "work_function_eV": {"clean": 5.37, "with_it": 5.44}, "d_band_centre_of_the_bonded_atoms_when_clean_eV": -1.7, "largest_move_of_a_slab_atom_Å": 0.17, "wavenumbers_cm-1": "22i 46 87 113 133 161 179 182 220 310 360 480 536 738 780", "structure_Å": "Rh1 0.00 0.00 1.69; F2 2.79 -2.96 2.71; P3 2.87 -1.54 2.01; F4 4.02 -0.93 2.96; F5 1.73 -0.84 3.04; Rh(s) -1.33 -1.40 0.04; Rh(s) -1.35 1.32 0.05; Rh(s) 1.42 -1.45 0.14; Rh(s) 1.38 1.33 0.04; Rh(s) 4.07 -1.41 0.05"}}, "notes_on_the_results": {"doubts": ["Rh(PF3)* has a ligand that touches its Rh only by another atom than the usual P, which is 3.16 Å away."]}, "run_times": ["a search for a fragment's poses with the learned potential PET-MAD (85 atoms): 690 s on 16 vCPUs (AMD EPYC).", "a search for a step's saddles with the learned potential PET-MAD (85 atoms): 1,205 s on 16 vCPUs (Intel Xeon).", "rev-vdW-DF2 search for a saddle and its ends in our DFT code, with the learned potential PET-MAD choosing the steps, 2 runs (85 atoms): 620 to 743 s each on 16 vCPUs (AMD EPYC).", "rev-vdW-DF2 relaxation of a slab in our DFT code (80 atoms): 67 s on 16 vCPUs (Intel Xeon).", "rev-vdW-DF2 single point on a slab in our DFT code, with a search for lower electronic states, 3 runs (80 to 85 atoms): 36 to 1,239 s each on 16 vCPUs (AMD EPYC, Intel Xeon).", "r²SCAN+rVV10 single point on a slab in our DFT code, with a search for lower electronic states, 2 runs (80 to 85 atoms): 157 to 423 s each on 16 vCPUs (AMD EPYC, Intel Xeon).", "optB88-vdW single point on a slab in our DFT code, with a search for lower electronic states, 2 runs (80 to 85 atoms): 71 to 129 s each on 16 vCPUs (AMD EPYC, Intel Xeon).", "RPBE single point on a slab in our DFT code, with a search for lower electronic states, 2 runs (80 to 85 atoms): 63 to 153 s each on 16 vCPUs (AMD EPYC, Intel Xeon).", "searches for saddles and their ends with a learned potential, and not DFT (85 atoms): 8 s on one shared H100.", "rev-vdW-DF2 force constants of an adsorbate by finite differences in our DFT code (85 atoms): 717 s on 16 vCPUs (Intel Xeon)."]}